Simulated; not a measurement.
{"formula": "Ca4Mg3", "space_group": "P6/mmm", "property": "optical response and colour of a metal", "method": {"name": "r²SCAN", "program": "dft", "known_error": "In our tests on 21 metals, its reflectance near 633 nm missed the measured one by 4 percentage points in the median, but by 19 to 28 in copper, TiN and AuAl₂, and in an earlier test by 38 in VN."}, "notes": ["The spectrum is that of independent particles, without local fields or spin–orbit coupling. The free electrons' damping isn't calculated, but taken as 0.1 eV. The transitions between bands are smeared by 0.1 eV, and their lifetimes, which would smooth peaks and dips, are left out.", "A reflectance is a flat surface's at normal incidence, and the colour is that of its mirror reflection in daylight. They and ε are means over polarisations. The film is free-standing and has that mean ε, and the sunlight is AM1.5G. The sphere is far smaller than the wavelength, and a value for a range is a mean over photon energy.", "The lowest plasmon is taken as the first energy at which ε₁ rises through zero with an ε₂ under 2, or under 5 if that zero is sharp. The strongest peak of energy loss can lie far higher. Over 8 eV ε₁ often grazes zero, so the plasmon can be many eV wide, and another zero could have counted. Its energy hasn't been tested against measurement."], "caution": "The crystal's structure or ground state is in some doubt; see the notes after the results.", "values": {"unscreened_plasma_energy_of_free_electrons_eV": 4.7, "least_unscreened_plasma_energy_over_polarisations_eV": 4.6, "polarisation_of_plasmon_and_onset": "none, as they are those of the mean ε", "lowest_plasmon_eV": 9.34, "interband_onset_eV": null, "reflectance_percent": {"450 nm": 72, "550 nm": 79, "633 nm": 85, "650 nm": 86}, "permittivity_at_633_nm": {"ε1": -11, "ε2": 3.3}, "interband_ε2": {"0.5 eV": 80, "0.75 eV": 29, "1 eV": 17, "1.25 eV": 8.8, "1.5 eV": 5.8, "2 eV": 3.0, "3 eV": 2.0, "5 eV": 3.1}, "plasmonic_quality_−ε1/ε2_at_633_nm": 3.3, "colour_CIELAB": {"L*": 91, "a*": 2, "b*": 6, "C*": 6}, "sunlight_absorbed_by_an_opaque_piece_percent": 17, "daylight_through_a_10_nm_film_percent": 60, "width_of_hyperbolic_range_eV": 0.0, "absorption_of_a_small_sphere_in_water_um2_per_um3": {"400 to 700 nm": 62, "700 to 1350 nm": 2.5}, "mean_interband_ε2_from_800_to_2500_nm": 22}, "structure": {"cell": {"a": 6.362, "c": 6.707}, "sites": [["Ca", "2c", "1/3", "2/3", 0], ["Ca", "2e", 0, 0, 0.2542], ["Mg", "3g", 0.5, 0, 0.5]], "relaxed_in": "r²SCAN", "starting_structure": "a calculated one from the Alexandria database"}, "ground_state": {"method": "r²SCAN", "program": "dft", "energy_above_hull_meV_per_atom": 58, "magnetic_order": "none"}, "notes_on_the_results": {"notes": ["The free electrons' plasma energy is 4.70 eV (4.7 across c and 4.6 along c). With the transitions between bands, the lowest plasmon lies at 9.34 eV, where the mean ε₁ rises through zero and ε₂, with the free electrons' part, is 0.21.", "Up to 8 eV, the mean ε₂ of the transitions between bands has a local peak of 3.6 at 4.6 eV. It is already over 1 at 0.3 eV, the lowest energy that is looked at, so no onset is given. A clear window, in which it stays under 1 just above the plasmon, is looked for only where the plasmon lies under 5 eV.", "At 633 nm, depending on the polarisation, it reflects 88% across c and 81% along c, a contrast of 7 points.", "Between 0.5 and 5 eV, a small sphere of it in water absorbs with its most prominent peak at 3.09 eV, where its cross-section for each volume is 173 μm² per μm³ and ε is −3.4 + 1.7i. The sphere's plasmon needs ε₁ near −3.5 and a small ε₂.", "From 4.18 eV to 4.44 eV, ε₁ is negative for one polarisation and positive for another. But to count as hyperbolic it has to be larger in size than ε₂ in both, and no such range is 0.05 eV wide. Within that stretch it comes nearest at 4.32 eV, where ε is 0.26 + 2.8i across c and −0.84 + 3.9i along c.", "The remaining notes are on the crystal's structure and ground state.", "Another structure of this formula, one from Alexandria in space group R-3, lies 23 meV per atom below the crystal."]}, "run_times": {"this_property": ["r²SCAN single point with independent-particle optics (7 atoms, 7×7×7 k-mesh, 119 bands, k·p interpolation between the k-points): 83 s on 4 vCPUs (Intel Xeon)."]}}